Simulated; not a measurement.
{"formula": "TiCo6Ga", "space_group": "P4/mmm", "property": "magnetic moments under pressure", "method": {"name": "r²SCAN, from cells of slightly less and more volume with the shape and atoms relaxed, at 0 K", "program": "dft", "known_error": "In our tests of r²SCAN on three strongly magnetic metals, the net moment's fall with pressure was within 12% of the measured one in two of them, but three times too small in YFe₂, and in 29 crystals whose d ln m/d ln V was 1 or more, another meta-GGA found no magnetic order in half, and typically differed by a factor of two in the rest."}, "notes": ["The remaining notes are on the crystal's structure and ground state.", "r²SCAN puts the magnetic metals Cr, Fe and Co too low in energy beside many of their compounds, so one that has been made can seem unstable, most of all where that element is among its competing phases.", "r²SCAN can give a metal moments that are too large, or that the real one lacks, and can choose the wrong order."], "values": {"log_moment_slope_with_log_volume": 0.92, "hydrostatic_bulk_modulus_GPa": 184}, "structure": {"cell": {"a": 3.601, "c": 7.136}, "sites": [["Ti", "1a", 0, 0, 0], ["Co", "1c", 0.5, 0.5, 0], ["Co", "1d", 0.5, 0.5, 0.5], ["Co", "4i", 0, 0.5, 0.253], ["Ga", "1b", 0, 0, 0.5]], "relaxed_in": "r²SCAN", "starting_structure": "a guess, made by putting other elements into another crystal's structure, and relaxing or resizing it with learned potentials"}, "ground_state": {"method": "r²SCAN", "program": "dft", "energy_above_hull_meV_per_atom": 158, "magnetic_order": "ferrimagnetic"}, "notes_on_the_results": {"notes": ["With 2% less and more volume (steps of 0.02 in ln V), and the shape and atoms relaxed, in the same magnetic order, the pressure changes by +3.86 and −3.50 GPa, which is a bulk modulus of 184 GPa. Each 1% of volume changes a by 0.33% and c by 0.35%.", "The integral of the spin density's size, which is 1.31 μB per atom, changes by −1.81% when squeezed and by +1.89% when stretched, so d ln m/d ln V is 0.92. The net moment changes by −0.077 and +0.085 μB per formula unit."]}, "run_times": {"this_property": ["r²SCAN relaxation in a fixed cell, 7 runs (8 atoms, 968 k-points, spin-polarised): from 12 s (2 steps) to 24 s (3 steps) on 16 vCPUs (Intel Xeon), summing to 2.2 min."]}}